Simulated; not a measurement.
{"formula": "Ba5CaMg6", "space_group": "Immm", "property": "orbital make-up of the electronic states", "method": {"name": "r²SCAN, with Löwdin's projections of the states", "program": "our DFT code", "known_error": "In our tests on 61 crystals, our DFT code and VASP agreed within 0.05 eV on a centre and 1 point on a share nine times in ten, but another choice of orbitals often changes a share by 10 to 60% of itself, and typically moves a centre by 0.1 eV, or by 0.3 for an early metal's d and 0.7 for a metal's p."}, "notes": ["Our DFT code projects the states on free atoms' orbitals, made orthogonal by Löwdin's method, and our own script averages over energy, so counts and shares are approximate.", "A shell's centre is the mean energy of the middle 80% of its filled states, over all its element's atoms, and its marks are the means around their 10% and 90% points. Its count includes its share of the bonds, so a formally empty shell has one too.", "Energies are from the Fermi level, and states are counted down to −17 eV. A shell may have gaps between its marks, so its centre is a mean and needn't be a level. Weight in a distant band can pull a mark far out, and the centre too.", "Densities of states are of both spins, and are converged to about 5%, except beside narrow peaks and in dips. Those at the Fermi level are averaged over about 0.1 eV, so beside a steep edge they take in its tail.", "The rest of the states lies in shells that aren't named, such as most elements' outer s, or in no orbital, as between the atoms. Most metals' empty p shells aren't projected on, so their neighbours' counts and shares take in part of that weight.", "The empty d shells of Ba and Ca are projected on for the shares, and not for the counts.", "The d shells of Ba and Ca are wide enough to take in part of the neighbours' states, so their weight at the Fermi level can be too high.", "These states are calculated without spin–orbit coupling, which would split Ba 5p."], "structure": {"cell": {"a": 6.11, "b": 8.553, "c": 18.352}, "sites": [["Ba", "2a", 0, 0, 0], ["Ba", "4i", 0, 0, 0.3236], ["Ba", "4j", 0.5, 0, 0.1622], ["Ca", "2d", 0.5, 0, 0.5], ["Mg", "4h", 0, 0.2125, 0.5], ["Mg", "8l", 0, 0.2713, 0.1582]], "relaxed_in": "r²SCAN", "starting_structure": "a calculated one from the Alexandria database"}, "values": {"filled_shells": {"Ba 5p": {"electrons_per_atom": 6.0, "centre_eV": -14.22, "lower_mark_eV": -14.4, "upper_mark_eV": -14.0}}, "states_at_the_fermi_level_per_eV_per_atom": 0.85, "mean_states_per_eV_per_atom_in_ranges_from_the_fermi_level": {"−1.5 to 0 eV": 0.66, "−0.3 to 0 eV": 0.96, "0 to 0.3 eV": 0.87, "0 to 1.5 eV": 0.77}, "shares_at_the_fermi_level_percent": {"Ba 5d": 56, "Ca 3d": 7, "the rest": 37}, "states_at_the_fermi_level_per_eV_per_atom_of_its_element": {"Ba 5d": 1.15, "Ca 3d": 0.72}}, "ground_state": {"method": "r²SCAN", "program": "our DFT code", "energy_above_hull_meV_per_atom": 36, "magnetic_order": "none"}, "notes_on_the_results": {"notes": ["Within 1.5 eV of the Fermi level the density of states, per eV and atom and averaged over about 0.1 eV, is highest (1.11) at −0.35 eV. It stays above half of that from −0.78 to +1.08 eV. Within 1.5 eV of the Fermi level it is lowest (0.23) at the lower end of that range."]}, "run_times": {"this_property": ["Our DFT code, r²SCAN single point with density of states, 2 runs (12 atoms, 6×6×6 k-mesh, 12×12×12 k-mesh for the density of states): 70 to 75 s each on 16 vCPUs (AMD EPYC).", "Of these, the runs added for the analysis of the shells (methods run: r²SCAN) used 20 vCPU-minutes.", "Of these, the runs added for the analysis of the Fermi level (methods run: r²SCAN) used 19 vCPU-minutes.", "A calculation may also rest on runs that weren't added for it."]}}